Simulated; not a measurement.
{"formula": "C4H6O2N2", "space_group": "Pc", "property": "effective masses", "method": {"name": "r²SCAN+rVV10 without spin–orbit coupling or phonons, as the bare bands' conductivity masses, averaged over each edge's carriers at 300 K", "program": "The DFT code and BoltzTraP2 26.3.1"}, "notes": ["A carrier's mass is the harmonic mean over directions.", "The distance to the next band is the least at one k-point, among the states within 0.1 eV of the edge.", "Coordinates of k are in the reciprocal axes of the conventional cell.", "The remaining notes are on the crystal's structure and ground state.", "In a crystal of molecules, the gap in r²SCAN+rVV10 was typically 35 to 45% narrower than by G₀W₀ in our tests."], "caution": "Some of these results are doubtful; see the notes after them.", "structure": {"cell": {"a": 7.848, "b": 3.842, "c": 10.323, "beta": 125.36}, "sites": [["C", "2a", 0, 0.0243, 0], ["C", "2a", 0.334, 0.0505, 0.0363], ["C", "2a", 0.4507, 0.1719, 0.9662], ["C", "2a", 0.6535, 0.3244, 0.0909], ["H", "2a", 0.0522, 0.1373, 0.1144], ["H", "2a", 0.0714, 0.2791, 0.8533], ["H", "2a", 0.3493, 0.3202, 0.7555], ["H", "2a", 0.4835, 0.0686, 0.4266], ["H", "2a", 0.8421, 0.1122, 0.909], ["H", "2a", 0.9992, 0.2583, 0.509], ["O", "2a", 0.334, 0.404, 0.8395], ["O", "2a", 0.4299, 0.1251, 0.6601], ["N", "2a", 0.1343, 0.1326, 0.9532], ["N", "2a", 0.8123, 0.4567, 0.1793]], "relaxed_in": "r²SCAN+rVV10", "starting_structure": "a measured one from the Crystallography Open Database"}, "values": {"electron_mass_mₑ": 3.5, "electron_masses_by_direction_mₑ": {"along b": 2.4, "at 11° from [101]": 3.9, "at 7° from [10−1]": 5.6}, "electron_density_of_states_mass_mₑ": 4.5, "effective_density_of_conduction_states_at_300_K_per_cm3": 2.4e+20, "conduction_bottom_at": "near k = (0.23, 0, 0.13)", "distance_to_the_next_conduction_band_eV": 0.0, "hole_mass_mₑ": 3.9, "hole_masses_by_direction_mₑ": {"at 5° from c": 1.8, "along b": 6.5, "at 5° from the normal to the bc plane": 14}, "hole_density_of_states_mass_mₑ": 4.4, "effective_density_of_valence_states_at_300_K_per_cm3": 2.3e+20, "valence_top_at": "zone-boundary point k = (0, 0.5, 0)", "distance_to_the_next_valence_band_eV": 0.02}, "ground_state": {"method": "r²SCAN+rVV10", "program": "dft", "energy_above_hull_meV_per_atom": 248, "magnetic_order": "none"}, "notes_on_the_results": {"notes": ["HSE06 puts the valence top at zone-boundary point k = (0.5, 0.5, 0), so the holes' masses may differ from these.", "The remaining notes are on the crystal's structure and ground state.", "Its volume ends 6% smaller than in the measured structure from which it began. The calculation leaves out thermal and zero-point expansion.", "Another structure of this formula, a measured one (COD 2014742) in space group P2_1/c, made of separate C₄H₆O₂N₂ molecules whose atoms are bonded differently, lies 103 meV per atom below the crystal."], "on_the_method": {"known_error": "We have no test on crystals of molecules or on bands as narrow as its electrons' and holes', whose masses depend strongly on the functional, and whose real carriers often hop as small polarons."}}, "run_times": {"this_property": ["r²SCAN+rVV10 single point with band energies, 5 runs (28 atoms, 36 k-points): from 11 s (bands at 64 k-points) to 23 s (bands at 320 k-points) on 16 vCPUs (AMD EPYC), summing to 86 s.", "r²SCAN+rVV10 single point with band energies (28 atoms, 36 k-points, bands at 1 k-point): 17 s on 4 vCPUs (Intel Xeon).", "BoltzTraP2, band interpolation and Boltzmann transport (28 atoms, 8 bands, 547 irreducible k-points): 9 s on 4 vCPUs (Intel Xeon).", "Together these used 25 vCPU-minutes."]}}